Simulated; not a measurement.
{"formula": "SrBiMn2O6", "space_group": "Cm", "property": "relaxed structure and formation energy", "method": {"name": "r²SCAN+U (U = 1.7 eV on Mn)", "program": "dft", "known_error": "On oxides and halides with a U in our tests, it missed measured formation enthalpies by 0.03 eV per atom and volumes by 1% on average. Its competing phases and elements may have used any of our builds. Put on one zero, their energies agreed within 0.13 meV per atom in nine of ten, but about one magnetic run in fifty ended in another state."}, "notes": ["A learned potential took the relaxation's first steps, and DFT finished it. No distortion of lower symmetry was looked for, except any that an order of spins or orbitals brings, so the crystal may be unstable against one.", "The values with spin–orbit coupling rest on a further run, with no atom moved and the spins started along c. All the others leave it out. In our tests on four compounds of Pb, formation energies lay 0.12 eV per atom below measured enthalpies on average without the coupling, and 0.03 below with it.", "The hull is built from a list of measured and predicted phases of these elements, in the same method. Most of those were relaxed by a learned potential and then loosely by DFT, which in a few left the potential's cell as it was.", "The energies of the metals with a U, and of O₂, F₂ and Cl₂, each have a shift that is fitted to measured formation enthalpies.", "The states at the Fermi level are averaged over about 0.1 eV.", "A label such as O1 counts that element's sites, in the structure's order.", "The formation energy is relative to fcc Sr (ferromagnetic in r²SCAN, unlike the real metal; the moments lower that metal by about 8 meV per Sr atom), rhombohedral Bi, Mn's fitted energy and O₂'s fitted energy.", "r²SCAN+U can choose the wrong magnetic order, or give one to a crystal that really has none."], "caution": "Some of these results are doubtful; see the notes after them.", "values": {"formation_energy_eV_per_atom": -2.118, "energy_above_hull_meV_per_atom": 10, "band_gap_eV": 0.0, "states_at_fermi_level_per_eV_per_atom": 0.11, "unenhanced_sommerfeld_coefficient_mJ_per_K2_per_mol_of_atoms": 0.26, "density_g_per_cm3": 7.12, "volume_Å3_per_atom": 11.72, "magnetic_order": "ferromagnetic", "kind_of_order_is_decided_in_this_method": true, "net_moment_μB_per_formula_unit": 7.0, "formation_energy_with_spin_orbit_eV_per_atom": -2.072, "band_gap_with_spin_orbit_eV": 0.0, "states_at_fermi_level_with_spin_orbit_per_eV_per_atom": 0.11, "dimensions_of_bonding": 3, "is_polar": true, "nearest_neighbours_Å": {"Mn–O": 1.92, "Bi–O": 2.31, "Sr–O": 2.55}, "neighbours": {"Sr": "12 O at 2.55 to 3.01 Å [SrO₁₂ cuboctahedron]", "Bi": "6 O at 2.31 to 2.53 Å", "Mn": "6 O at 1.92 to 2.00 Å [MnO₆ octahedron, angles 83 to 95°]", "O1, O3 and O4": "2 Mn at 1.92 to 2.00 Å (165 to 172° apart), 1 Bi at 2.31 to 2.39 Å and 2 Sr at 2.64 to 2.86 Å", "O2": "2 Mn at 1.92 Å (164° apart), 1 Bi at 2.53 Å and 2 Sr at 2.55 and 3.01 Å"}, "shortest_distances_of_other_pairs_Å": {"Bi–Mn": 3.07, "Sr–Mn": 3.32, "Sr–Bi": 3.6, "Mn–Mn": 3.8}, "lowest_mixture_of_other_formulas": [{"formula": "SrMnO3", "space_group": "C222_1", "share_of_atoms": 0.5, "formation_energy_eV_per_atom": -2.551, "structure_is_from": "the Materials Project"}, {"formula": "Bi2O3", "space_group": "P2_1/c", "share_of_atoms": 0.2, "formation_energy_eV_per_atom": -1.373, "structure_is_from": "the Materials Project"}, {"formula": "BiMn2O5", "space_group": "Pbam", "share_of_atoms": 0.16, "formation_energy_eV_per_atom": -1.814, "structure_is_from": "the Materials Project"}, {"formula": "Mn3O4", "space_group": "I4_1/amd", "share_of_atoms": 0.14, "formation_energy_eV_per_atom": -2.061}], "energy_above_that_mixture_meV_per_atom": 10}, "structure": {"cell": {"a": 7.772, "b": 7.717, "c": 5.488, "beta": 134.58}, "sites": [["Sr", "2a", 0, 0, 0], ["Bi", "2a", 0.4357, 0, 0.9473], ["Mn", "4b", 0.0086, 0.2541, 0.5051], ["O", "2a", 0.0192, 0, 0.5377], ["O", "2a", 0.542, 0, 0.5016], ["O", "4b", 0.2732, 0.2174, 0.5254], ["O", "4b", 0.2748, 0.2388, 0.0106]], "relaxed_in": "r²SCAN+U (U = 1.7 eV on Mn)", "before_relaxation": {"source": "a calculated one from the Alexandria database", "space_group": "Cm", "cell": {"a": 7.869, "b": 7.807, "c": 5.584, "beta": 134.26}, "sites": [["Sr", "2a", 0, 0, 0], ["Bi", "2a", 0.4327, 0, 0.9452], ["Mn", "4b", 0.0089, 0.2544, 0.5033], ["O", "2a", 0.0191, 0, 0.5481], ["O", "2a", 0.5488, 0, 0.4932], ["O", "4b", 0.2729, 0.2098, 0.5227], ["O", "4b", 0.276, 0.2419, 0.0091]]}}, "notes_on_the_results": {"notes": ["Through its 12 O, Sr shares faces with 2 Bi and 8 Mn, edges with 2 Bi, and corners with 12 Sr and 1 Bi. Through its 6 O, Bi shares faces with 2 Sr and 2 Mn, edges with 2 Sr and 2 Mn, and corners with 1 Sr and 2 Mn. Through its 6 O, Mn shares faces with 4 Sr and 1 Bi, an edge with 1 Bi, and corners with 1 Bi and 6 Mn (Mn–O–Mn 164 to 172°).", "Another structure of this formula, one from the Materials Project in space group I4mm, lies 7 meV per atom above the crystal.", "Occupations of the d shells' natural orbitals, out of 1 for each spin, with U = 1.7 eV on Mn: Mn, majority 0.99 × 3, 0.65, 0.63 and minority 0.23 × 2, 0.10 × 2, 0.09.", "The electrons with a U may settle in several states, and this is the lowest that a search found in this cell.", "The crystal comes out as a metal with its U, which suits insulators: a U favours moments, and an order of charges or orbitals that would open a gap can be missed."]}, "run_times": {"relaxation_and_ground_state": ["The learned potential PET-OMat, first guess at the structure, which DFT may not use (10 atoms): 10 s on 4 vCPUs (AMD EPYC).", "r²SCAN+U single point, 22 runs (spin-polarised): from 8 s (10 atoms, 48 k-points, light settings) to 42 s (20 atoms, 36 k-points) on 4 vCPUs, summing to 7.6 min.", "r²SCAN+U single point, 15 runs (spin-polarised): from 11 s (10 atoms, 168 k-points, light settings) to 95 s (40 atoms, 196 k-points) on 16 vCPUs, summing to 6.6 min.", "r²SCAN+U search for the lowest filling of the orbitals, 3 runs (spin-polarised, light settings): from 12 s (10 atoms, 3×3×3 k-mesh) to 25 s (20 atoms, 16 k-points) on 4 vCPUs, summing to 51 s.", "r²SCAN+U relaxation, 7 runs (spin-polarised): from 26 s (10 atoms, 300 k-points, 6 steps) to 1.7 min (40 atoms, 100 k-points, 6 steps) on 16 vCPUs (AMD EPYC), summing to 6.6 min.", "r²SCAN+U single point with band energies, 2 runs (10 atoms, 810 k-points, spin-polarised): 22 s (bands at 5 k-points) and 39 s (bands at 476 k-points) on 16 vCPUs (AMD EPYC).", "r²SCAN+U single point with density of states (10 atoms, 6×6×6 k-mesh, 12×12×12 k-mesh for the density of states, spin-polarised): 21 s on 16 vCPUs (AMD EPYC).", "r²SCAN+U+SOC single point with density of states (10 atoms, 6×6×6 k-mesh, 12×12×12 k-mesh for the density of states): 73 s on 16 vCPUs (AMD EPYC).", "Together these used 4.8 vCPU-hours."]}}